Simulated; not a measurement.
{"formula": "Sr2LaCoMnO7", "space_group": "Cm", "property": "magnetic moments under pressure", "method": {"name": "r²SCAN+U (U = 2.3 eV on Co and 1.7 eV on Mn), from cells of slightly less and more volume with the shape and atoms relaxed, at 0 K", "program": "dft", "known_error": "In our tests of r²SCAN on three strongly magnetic metals, the net moment's fall with pressure was within 12% of the measured one in two of them, but three times too small in YFe₂, and in 29 crystals whose d ln m/d ln V was 1 or more, another meta-GGA found no magnetic order in half, and typically differed by a factor of two in the rest."}, "notes": ["The remaining notes are on the crystal's structure and ground state.", "r²SCAN+U can choose the wrong magnetic order, or give one to a crystal that really has none.", "With a U, an order of the d orbitals can distort a crystal far more than it really does."], "caution": "The crystal's structure or ground state is in some doubt; see the notes after the results.", "values": {"log_moment_slope_with_log_volume": 0.9, "hydrostatic_bulk_modulus_GPa": 150}, "structure": {"cell": {"a": 5.441, "b": 5.433, "c": 10.364, "beta": 105.11}, "sites": [["Sr", "2a", 0, 0, 0], ["Sr", "2a", 0.1777, 0, 0.3601], ["La", "2a", 0.3648, 0, 0.7256], ["Co", "2a", 0.7765, 0, 0.5532], ["Mn", "2a", 0.584, 0, 0.1693], ["O", "2a", 0.4839, 0, 0.9676], ["O", "2a", 0.6781, 0, 0.3582], ["O", "2a", 0.8749, 0, 0.7544], ["O", "4b", 0.0311, 0.2497, 0.5629], ["O", "4b", 0.3334, 0.25, 0.1679]], "relaxed_in": "r²SCAN+U (U = 2.3 eV on Co and 1.7 eV on Mn)", "starting_structure": "a calculated one from the Alexandria database"}, "ground_state": {"method": "r²SCAN+U", "program": "dft", "energy_above_hull_meV_per_atom": 31, "magnetic_order": "ferromagnetic", "kind_of_order_is_decided_in_this_method": false}, "notes_on_the_results": {"notes": ["With 2% less and more volume (steps of 0.02 in ln V), and the shape and atoms relaxed, in the same magnetic order, the pressure changes by +3.13 and −2.86 GPa, which is a bulk modulus of 150 GPa. Each 1% of volume changes a by 0.38%, b by 0.38% and c by 0.25%, and the angles too.", "The integral of the spin density's size, which is 0.50 μB per atom, changes by −1.83% when squeezed and by +1.78% when stretched, so d ln m/d ln V is 0.90. The net moment doesn't change.", "The remaining notes are on the crystal's structure and ground state.", "The crystal's structure is within 0.1 Å of space group I4mm.", "The crystal's relaxation began in space group I4mm with 12 atoms in the primitive cell, and didn't keep that symmetry.", "The magnetic order is undecided, since the lowest states are too close to rank with confidence.", "The crystal comes out as a metal with its U, which suits insulators: a U favours moments, and an order of charges or orbitals that would open a gap can be missed."]}, "run_times": {"this_property": ["r²SCAN+U relaxation in a fixed cell, 9 runs (12 atoms, 648 k-points, spin-polarised): from 87 s (4 steps) to 3.0 min (7 steps) on 16 vCPUs, summing to 19 min."]}}